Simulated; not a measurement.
{"formula": "Th6TcPb2", "space_group": "P-62m", "property": "relaxed structure and formation energy", "method": {"name": "r²SCAN", "program": "our DFT code", "known_error": "On alloys and other crystals with few anions or none in our tests, it missed measured formation enthalpies by 0.05 eV per atom and volumes by 1.5% on average. Its competing phases and elements may have used any of our builds. Put on one zero, their energies agreed within 0.13 meV per atom in nine of ten, but about one magnetic run in fifty ended in another state."}, "notes": ["A learned potential took the relaxation's first steps, and DFT finished it. No distortion of lower symmetry was looked for, except any that an order of spins or orbitals brings, so the crystal may be unstable against one.", "The values with spin–orbit coupling rest on a further run, with no atom moved. All the others leave it out. In our tests on ThN and ThTe, the coupling raised the formation energy by 0.01 eV per atom in our DFT code, but by 0.06 and 0.03 in VASP.", "The hull is built from a list of measured and predicted phases of these elements, in the same method. Most of those were relaxed by a learned potential and then loosely by DFT, which in a few left the potential's cell as it was.", "In our tests the cohesive energies of 22 transition metals missed by 0.4 eV per atom on average, and a compound carries its elements' errors in proportion.", "In our tests the cohesive energies of Th to Cm missed by up to 1 eV per atom.", "Without spin–orbit coupling, which lowers free atoms of Tl, Pb, Bi and Po, the cohesive energy is too high.", "The density takes Tc's mass number as 98.", "The states at the Fermi level are averaged over about 0.1 eV.", "A label such as Th1 counts that element's sites, in the structure's order.", "The formation energy is relative to fcc Th, hcp Tc and fcc Pb.", "Our list of phases has no other structure of this formula, so none was compared."], "structure": {"cell": {"a": 8.796, "c": 4.004}, "sites": [["Th", "3f", 0.4001, 0, 0], ["Th", "3g", 0.7602, 0, 0.5], ["Tc", "1a", 0, 0, 0], ["Pb", "2d", "1/3", "2/3", 0.5]], "relaxed_in": "r²SCAN", "before_relaxation": {"source": "a calculated one from the Alexandria database", "space_group": "P-62m", "cell": {"a": 8.848, "c": 3.952}, "sites": [["Th", "3f", 0.399, 0, 0], ["Th", "3g", 0.7584, 0, 0.5], ["Tc", "1a", 0, 0, 0], ["Pb", "2d", "1/3", "2/3", 0.5]]}}, "values": {"formation_energy_eV_per_atom": -0.312, "energy_above_hull_meV_per_atom": 16, "cohesive_energy_eV_per_atom": 5.59, "band_gap_eV": 0.0, "states_at_fermi_level_per_eV_per_atom": 0.94, "unenhanced_sommerfeld_coefficient_mJ_per_K2_per_mol_of_atoms": 2.23, "density_g_per_cm3": 11.79, "volume_Å3_per_atom": 29.81, "magnetic_order": "none", "formation_energy_with_spin_orbit_eV_per_atom": -0.332, "band_gap_with_spin_orbit_eV": 0.0, "states_at_fermi_level_with_spin_orbit_per_eV_per_atom": 0.91, "dimensions_of_bonding": 3, "is_polar": false, "nearest_neighbours_Å": {"Th–Tc": 2.91, "Th–Pb": 3.35}, "neighbours": {"Th1": "4 Pb at 3.35 Å, 1 Tc at 3.52 Å and 8 Th (4 at 3.66, 2 at 3.75 and 2 at 4.00 Å)", "Th2": "2 Tc at 2.91 Å (87° apart), 2 Pb at 3.42 Å and 10 Th at 3.65 to 4.00 Å", "Tc": "9 Th (6 at 2.91 and 3 at 3.52 Å)", "Pb": "9 Th (6 at 3.35 and 3 at 3.42 Å)"}, "lowest_mixture_of_other_formulas": [{"formula": "Th5TcPb2", "space_group": "Pnma", "share_of_atoms": 0.889, "formation_energy_eV_per_atom": -0.369, "structure_is_from": "Alexandria"}, {"formula": "Th", "share_of_atoms": 0.111}], "energy_above_that_mixture_meV_per_atom": 16}, "notes_on_the_results": {"notes": ["Technetium and thorium have no stable isotopes, so this crystal is radioactive.", "No lower state came from starting with parallel or opposed spins."]}, "run_times": {"relaxation_and_ground_state": ["The learned potential PET-MAD, first guess at the structure, which DFT may not use (9 atoms): 14 s on 4 vCPUs (AMD EPYC).", "Our DFT code, r²SCAN single point, 9 runs: from 7 s (9 atoms, 144 k-points, light settings) to 33 s (9 atoms, 54 k-points, spin-polarised) on 4 vCPUs (AMD EPYC), summing to 3.1 min.", "Our DFT code, r²SCAN single point, 3 runs (18 atoms, spin-polarised, light settings): from 17 s (80 k-points) to 27 s (72 k-points) on 16 vCPUs (AMD EPYC), summing to 68 s.", "Our DFT code, r²SCAN relaxation (9 atoms, 250 k-points, 5 steps): 11 s on 16 vCPUs (AMD EPYC).", "Our DFT code, r²SCAN single point with band energies (9 atoms, 250 k-points, bands at 98 k-points): 11 s on 16 vCPUs (AMD EPYC).", "Our DFT code, r²SCAN single point with density of states (9 atoms, 112 k-points, 896-point k-mesh for the density of states): 16 s on 4 vCPUs (AMD EPYC).", "Our DFT code, r²SCAN+SOC single point with density of states (9 atoms, 112 k-points, 896-point k-mesh for the density of states): 28 s on 16 vCPUs (AMD EPYC).", "Together these used 46 vCPU-minutes."]}}